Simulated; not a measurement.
{"formula": "GaSnBrCl4", "space_group": "C2/m", "property": "effective masses", "method": {"name": "r²SCAN+rVV10 without spin–orbit coupling or phonons, as the bare bands' conductivity masses, averaged over each edge's carriers at 300 K", "program": "The DFT code and BoltzTraP2 26.3.1", "known_error": "In our tests against HSE06 with spin–orbit coupling, r²SCAN's mean masses were 8% off for the electrons of 12 semiconductors and 13% off for the holes of nine, which were mostly too light."}, "notes": ["A carrier's mass is the harmonic mean over directions.", "The distance to the next band is the least at one k-point, among the states within 0.1 eV of the edge.", "Spin–orbit coupling on its heavy atoms can change the masses markedly.", "Coordinates of k are in the reciprocal axes of the conventional cell.", "The remaining notes are on the crystal's structure and ground state.", "The gap of a halide in r²SCAN+rVV10 is typically 25 to 35% too narrow, by our tests."], "structure": {"cell": {"a": 11.614, "b": 9.043, "c": 9.533, "beta": 114.28}, "sites": [["Ga", "4i", 0.1396, 0, 0.3381], ["Sn", "4i", 0.438, 0, 0.7636], ["Br", "4i", 0.3316, 0, 0.9695], ["Cl", "4i", 0.1588, 0, 0.5761], ["Cl", "4i", 0.3315, 0, 0.3547], ["Cl", "8j", 0.0245, 0.1862, 0.2056]], "relaxed_in": "r²SCAN+rVV10", "starting_structure": "a calculated one from the Alexandria database"}, "values": {"electron_mass_mₑ": 0.86, "electron_masses_by_direction_mₑ": {"along b": 0.35, "at 17° from the normal to the ab plane": 2.2, "at 17° from a": 6.6}, "electron_mass_within_layers_mₑ": 0.6, "electron_density_of_states_mass_mₑ": 2.7, "effective_density_of_conduction_states_at_300_K_per_cm3": 1.1e+20, "conduction_bottom_at": "near k = (0.02, 0.56, −0.5)", "distance_to_the_next_conduction_band_eV": 0.0, "hole_mass_mₑ": 1.3, "hole_masses_by_direction_mₑ": {"along b": 0.75, "at 7° from c": 1.3, "at 7° from the normal to the bc plane": 3.6}, "hole_mass_within_layers_mₑ": 1.0, "hole_density_of_states_mass_mₑ": 2.2, "effective_density_of_valence_states_at_300_K_per_cm3": 8.1e+19, "valence_top_at": "zone-boundary point k = (0.5, 0.5, −0.5)", "distance_to_the_next_valence_band_eV": 0.18}, "ground_state": {"method": "r²SCAN+rVV10", "program": "dft", "energy_above_hull_meV_per_atom": 32, "magnetic_order": "none"}, "run_times": {"this_property": ["r²SCAN+rVV10 single point with band energies, 6 runs (14 atoms, 18 k-points): from 8 s (bands at 44 k-points) to 33 s (bands at 320 k-points) on 16 vCPUs, summing to 94 s.", "r²SCAN+rVV10 single point with band energies (14 atoms, 18 k-points, bands at 1 k-point): 8 s on 4 vCPUs (AMD EPYC).", "BoltzTraP2, band interpolation and Boltzmann transport (14 atoms, 4 bands, 817 irreducible k-points): 28 s on 4 vCPUs (Intel Xeon).", "Together these used 27 vCPU-minutes."]}}